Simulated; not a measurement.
{"formula": "Ca3Al2Ge3", "space_group": "Cmcm", "property": "orbital make-up of the electronic states", "method": {"name": "r²SCAN, with Löwdin's projections of the states", "program": "our DFT code", "known_error": "In our tests on 61 crystals, our DFT code and VASP agreed within 0.05 eV on a centre and 1 point on a share nine times in ten, but another choice of orbitals often changes a share by 10 to 60% of itself, and typically moves a centre by 0.1 eV, or by 0.3 for an early metal's d and 0.7 for a metal's p."}, "notes": ["Our DFT code projects the states on free atoms' orbitals, made orthogonal by Löwdin's method, and our own script averages over energy, so counts and shares are approximate.", "A shell's centre is the mean energy of the middle 80% of its filled states, over all its element's atoms, and its marks are the means around their 10% and 90% points. Its count includes its share of the bonds, so a formally empty shell has one too.", "Energies are from the Fermi level, and states are counted down to −17 eV. A shell may have gaps between its marks, so its centre is a mean and needn't be a level. Weight in a distant band can pull a mark far out, and the centre too.", "Densities of states are of both spins, and are converged to about 5%, except beside narrow peaks and in dips. Those at the Fermi level are averaged over about 0.1 eV, so beside a steep edge they take in its tail.", "The rest of the states lies in shells that aren't named, such as most elements' outer s, or in no orbital, as between the atoms. Most metals' empty p shells aren't projected on, so their neighbours' counts and shares take in part of that weight.", "The empty d shell of Ca is projected on for the shares, and not for the counts.", "The d shell of Ca is wide enough to take in part of the neighbours' states, so its weight at the Fermi level can be too high."], "caution": "The crystal's structure or ground state is in some doubt; see the notes after the results.", "values": {"filled_shells": {"Al 3p": {"electrons_per_atom": 2.2, "centre_eV": -4.28, "lower_mark_eV": -9.3, "upper_mark_eV": -1.3}, "Ge 4s": {"electrons_per_atom": 1.5, "centre_eV": -8.43, "lower_mark_eV": -10.3, "upper_mark_eV": -3.4}, "Ge 4p": {"electrons_per_atom": 3.6, "centre_eV": -2.55, "lower_mark_eV": -5.3, "upper_mark_eV": -0.7}}, "states_at_the_fermi_level_per_eV_per_atom": 0.053, "mean_states_per_eV_per_atom_in_ranges_from_the_fermi_level": {"−1.5 to 0 eV": 0.35, "−0.3 to 0 eV": 0.17, "0 to 0.3 eV": 0.18, "0 to 1.5 eV": 0.39}, "shares_at_the_fermi_level_percent": {"Ca 3d": 39, "Ge 4p": 27, "Al 3p": 13, "Ge 4s": 3, "the rest": 18}, "states_at_the_fermi_level_per_eV_per_atom_of_its_element": {"Ca 3d": 0.055, "Al 3p": 0.028, "Ge 4s": 0.004, "Ge 4p": 0.039}}, "structure": {"cell": {"a": 4.258, "b": 11.853, "c": 14.44}, "sites": [["Ca", "4c", 0, 0.1639, 0.25], ["Ca", "8f", 0, 0.4351, 0.1113], ["Al", "8f", 0, 0.261, 0.5906], ["Ge", "4c", 0, 0.8492, 0.25], ["Ge", "8f", 0, 0.127, 0.0507]], "relaxed_in": "r²SCAN", "starting_structure": "a calculated one from the Alexandria database"}, "ground_state": {"method": "r²SCAN", "program": "our DFT code", "energy_above_hull_meV_per_atom": 53, "magnetic_order": "none"}, "notes_on_the_results": {"notes": ["Within 1.5 eV of the Fermi level the density of states, per eV and atom and averaged over about 0.1 eV, is highest (0.55) at +0.60 eV. It stays above half of that from +0.23 to +1.28 eV. Within 1.5 eV of the Fermi level it is lowest (0.048) at −0.05 eV.", "The remaining notes are on the crystal's structure and ground state.", "The crystal lies 53 meV per atom above another structure of this formula, one from the Materials Project in space group Pnma.", "The ground state's bands, in r²SCAN, touch or overlap only slightly, and that functional can close a real gap."]}, "run_times": {"this_property": ["Our DFT code, r²SCAN single point with density of states, 2 runs (16 atoms, 243 k-points, 1,280-point k-mesh for the density of states): 38 to 85 s each on 16 vCPUs.", "Of these, the runs added for the analysis of the shells (methods run: r²SCAN) used 23 vCPU-minutes.", "Of these, the runs added for the analysis of the Fermi level (methods run: r²SCAN) used 10 vCPU-minutes.", "A calculation may also rest on runs that weren't added for it."]}}